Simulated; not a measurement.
{"material": "amorphous Mg₀.₉Ge₀.₁O₀.₆₇N₀.₂₉ on 4H-SiC", "family": "amorphous insulators on GaN and silicon carbide", "design": {"channel": "4H-SiC", "host": "Mg", "guest": "Ge", "share": 0.1, "nitrogen": 0.3}, "what": "one cell of amorphous Mg₀.₉Ge₀.₁O₀.₆₇N₀.₂₉", "formula": "Mg62Ge7N20O46", "method": "Quenched from the melt with the learned potential PET-MAD, which also gave the vibrations, and relaxed with its cell in r²SCAN (our DFT code). The gap with vibrations is from one snapshot, so its difference from the gap at rest is noisy. A gap is at Γ. It passes over one filled level for every 20 anions, and up to as many empty ones that are spread over fewer than ten atoms. The optical permittivity is from r²SCAN in VASP.", "check_against_measurements": {"summary": "Barriers for holes were compared with 18 photoemission values from three groups, mostly of simple oxides on GaN. A change of insulator within one group's values was 0.63 eV off, against 1.03 eV for predicting no change, but among the metal oxides alone it was hardly better than predicting no change. Barriers for electrons failed the same check (1.6 eV off, no better than no change), and oxynitrides, the interface's own dipole and the other properties are unchecked.", "properties": {"barrier for holes": {"bar": "missed, with an error in a change of 0.63 eV, where 0.5 was allowed and predicting no change gives 1.03", "least_change_taken_as_resolved": "0.65 eV"}}, "failed": {"barrier for electrons": "an error in a change of 1.63 eV, against a bar of 0.50 and 1.60 for predicting no change"}}, "known_limit": "Against 12 measured cases on GaN and SiC, ten of this method's conduction edges were within about 0.8 eV, as often high as low. MgO's was about 3 eV too low, and that of an oxide of Al and Ti 1.5 eV too high. So a change in the barrier for electrons between insulators was no better than predicting none.", "caveats": ["By our own rule, a cell is partly crystallised if its cations' strongest Bragg peak is over half a perfect crystal's. Glassy ones have 0.15 to 0.4 of it, and some lie between.", "The hybrid's gaps of these glasses can miss those of real films by about 2 eV either way. Silica's is 9.9 eV against a measured 8.9 (Afanas'ev and Stesmans, 2000), and MgO's barriers on GaN are 2.3 eV for holes and 0.1 for electrons, against a measured 1.2 and 2.8 (Supardan and colleagues, 2019)."], "quench_ps": 13.8, "partly_crystallised": false, "density_g_cm3": 3.149, "optical_permittivity_zz": 3.527, "gap_ev": {"r2scan": 2.147, "hse06": 2.887, "dielectric_dependent_pbe0": 3.873, "dielectric_dependent_pbe0_with_vibrations": 3.57}, "cations": {"Ge": {"anions_around": 3.857, "median_bond_angstrom": 1.839}, "Mg": {"anions_around": 4.387, "median_bond_angstrom": 2.05}}, "largest_force_left_ev_angstrom": 0.034, "structure_from_learned_potential": {"lattice_angstrom": [[11.694, 0.0, 0.0], [0.0, 11.694, 0.0], [0.0, 0.0, 11.694]], "sites_fractional": [["Mg", 0.119, 0.7704, 0.8663], ["O", 0.5857, 0.148, 0.0181], ["Mg", 0.5501, 0.1219, 0.8595], ["O", 0.378, 0.466, 0.2595], ["N", 0.6216, 0.9159, 0.0869], ["Mg", 0.0267, 0.9694, 0.732], ["O", 0.9732, 0.9437, 0.3846], ["Mg", 0.2063, 0.5327, 0.9035], ["Mg", 0.8689, 0.3239, 0.3421], ["O", 0.8315, 0.5984, 0.8082], ["N", 0.8796, 0.0312, 0.6618], ["Mg", 0.0665, 0.4831, 0.2301], ["Mg", 0.133, 0.9321, 0.4559], ["Mg", 0.9317, 0.1948, 0.6311], ["N", 0.9402, 0.4916, 0.6037], ["O", 0.9896, 0.4378, 0.3777], ["Mg", 0.7913, 0.2851, 0.8102], ["Mg", 0.5711, 0.2928, 0.6919], ["N", 0.3228, 0.9491, 0.0051], ["Mg", 0.937, 0.4267, 0.9923], ["N", 0.2004, 0.4874, 0.5225], ["O", 0.7901, 0.3826, 0.2079], ["Mg", 0.9793, 0.1616, 0.9354], ["O", 0.2871, 0.0008, 0.5551], ["Mg", 0.086, 0.2025, 0.1979], ["N", 0.9683, 0.5642, 0.1088], ["O", 0.9483, 0.2396, 0.7879], ["N", 0.3343, 0.2368, 0.4322], ["O", 0.4253, 0.0548, 0.7765], ["Mg", 0.0654, 0.9667, 0.2365], ["Mg", 0.9959, 0.1466, 0.42], ["Mg", 0.322, 0.3979, 0.6337], ["O", 0.0935, 0.6666, 0.7342], ["Ge", 0.0569, 0.6879, 0.0775], ["O", 0.1713, 0.3494, 0.209], ["O", 0.297, 0.4336, 0.0152], ["Mg", 0.9875, 0.5327, 0.7692], ["Mg", 0.4632, 0.6443, 0.7907], ["Mg", 0.2197, 0.1714, 0.5459], ["Mg", 0.6995, 0.5042, 0.8514], ["O", 0.829, 0.7636, 0.5995], ["Mg", 0.7335, 0.8031, 0.1752], ["O", 0.0717, 0.8768, 0.6014], ["Mg", 0.8398, 0.2304, 0.1289], ["Mg", 0.7828, 0.6042, 0.6451], ["O", 0.0112, 0.0016, 0.8937], ["Mg", 0.3283, 0.1905, 0.8177], ["Mg", 0.2661, 0.4016, 0.3611], ["Mg", 0.8021, 0.0245, 0.8212], ["O", 0.5549, 0.1643, 0.5645], ["Mg", 0.3424, 0.7729, 0.0161], ["N", 0.6185, 0.8126, 0.3111], ["Mg", 0.2511, 0.7674, 0.2503], ["Mg", 0.1098, 0.2953, 0.7826], ["Ge", 0.3045, 0.0288, 0.1291], ["Mg", 0.5597, 0.6086, 0.0718], ["Ge", 0.626, 0.9058, 0.4262], ["O", 0.5119, 0.629, 0.4451], ["O", 0.2501, 0.2585, 0.6892], ["O", 0.8226, 0.6704, 0.2963], ["Mg", 0.6141, 0.8193, 0.9496], ["Mg", 0.8914, 0.5782, 0.4276], ["O", 0.1815, 0.192, 0.9073], ["O", 0.7055, 0.4004, 0.711], ["O", 0.545, 0.5368, 0.9133], ["N", 0.822, 0.2381, 0.4933], ["Mg", 0.4487, 0.0403, 0.6117], ["Mg", 0.2357, 0.6067, 0.6674], ["Mg", 0.532, 0.191, 0.1831], ["Ge", 0.2993, 0.1267, 0.3244], ["O", 0.5996, 0.6594, 0.6752], ["O", 0.2401, 0.7952, 0.4224], ["Mg", 0.6914, 0.1679, 0.3864], ["Mg", 0.6109, 0.3126, 0.9807], ["O", 0.6212, 0.5638, 0.2249], ["Mg", 0.371, 0.9151, 0.8446], ["O", 0.7344, 0.5359, 0.4914], ["Mg", 0.8341, 0.0172, 0.2902], ["N", 0.4803, 0.3856, 0.5745], ["Mg", 0.1718, 0.0195, 0.9391], ["Mg", 0.4787, 0.7321, 0.5668], ["O", 0.33, 0.5152, 0.7761], ["N", 0.1935, 0.6767, 0.0004], ["O", 0.4613, 0.779, 0.8902], ["O", 0.7093, 0.1211, 0.2098], ["Mg", 0.7979, 0.559, 0.17], ["Mg", 0.7923, 0.3913, 0.5663], ["Ge", 0.6921, 0.0473, 0.0698], ["Mg", 0.2915, 0.5643, 0.1379], ["O", 0.2018, 0.9054, 0.8027], ["O", 0.7114, 0.6901, 0.0371], ["O", 0.1855, 0.5991, 0.2646], ["Mg", 0.8797, 0.9192, 0.5305], ["Mg", 0.4942, 0.8604, 0.1968], ["Mg", 0.2355, 0.8595, 0.6454], ["O", 0.7362, 0.8592, 0.84], ["Ge", 0.4848, 0.2763, 0.4653], ["N", 0.1506, 0.0916, 0.3593], ["Mg", 0.9266, 0.9368, 0.024], ["N", 0.407, 0.7047, 0.1593], ["O", 0.087, 0.7982, 0.193], ["Mg", 0.9516, 0.7785, 0.3058], ["Mg", 0.6682, 0.6517, 0.3678], ["O", 0.5251, 0.3501, 0.1089], ["O", 0.9938, 0.2746, 0.0611], ["N", 0.7378, 0.006, 0.4438], ["O", 0.9766, 0.778, 0.9707], ["Mg", 0.1666, 0.6405, 0.4223], ["N", 0.3482, 0.9608, 0.269], ["Mg", 0.3667, 0.9044, 0.4324], ["O", 0.3454, 0.7318, 0.665], ["Mg", 0.3604, 0.345, 0.1481], ["Mg", 0.7265, 0.1066, 0.5974], ["N", 0.5687, 0.2707, 0.3396], ["N", 0.8232, 0.0847, 0.9967], ["Mg", 0.6184, 0.3997, 0.2391], ["Mg", 0.4189, 0.4293, 0.8986], ["Mg", 0.6919, 0.8082, 0.6871], ["N", 0.5189, 0.8966, 0.5373], ["O", 0.8789, 0.8985, 0.1818], ["O", 0.1379, 0.053, 0.1143], ["O", 0.0649, 0.2626, 0.5415], ["O", 0.6864, 0.155, 0.7679], ["O", 0.7655, 0.3763, 0.9484], ["O", 0.0117, 0.6913, 0.4417], ["N", 0.3498, 0.1712, 0.1784], ["Mg", 0.998, 0.7251, 0.6039], ["Mg", 0.827, 0.7229, 0.9151], ["O", 0.9301, 0.1734, 0.2701], ["Mg", 0.1526, 0.3325, 0.0122], ["Mg", 0.5754, 0.5222, 0.5533], ["Ge", 0.0547, 0.4242, 0.5252], ["N", 0.0731, 0.4333, 0.88], ["Mg", 0.4632, 0.6017, 0.2914], ["O", 0.4831, 0.2827, 0.846]]}, "structure_after_r2scan": {"lattice_angstrom": [[11.57, -0.036, -0.036], [-0.036, 11.697, -0.007], [-0.036, -0.007, 11.812]], "sites_fractional": [["Mg", 0.1164, 0.7716, 0.867], ["O", 0.584, 0.1474, 0.0171], ["Mg", 0.5533, 0.1214, 0.8589], ["O", 0.3804, 0.4658, 0.259], ["N", 0.6214, 0.9147, 0.0866], ["Mg", 0.032, 0.9723, 0.7302], ["O", 0.9721, 0.9406, 0.3846], ["Mg", 0.2054, 0.534, 0.9042], ["Mg", 0.8695, 0.3236, 0.3432], ["O", 0.8295, 0.5999, 0.8068], ["N", 0.8831, 0.0333, 0.6597], ["Mg", 0.0663, 0.4835, 0.2316], ["Mg", 0.1343, 0.9299, 0.4541], ["Mg", 0.9335, 0.1973, 0.6296], ["N", 0.9415, 0.4908, 0.6041], ["O", 0.9914, 0.4381, 0.379], ["Mg", 0.7913, 0.2856, 0.8097], ["Mg", 0.5714, 0.2907, 0.6907], ["N", 0.3208, 0.949, 0.0063], ["Mg", 0.9354, 0.4277, 0.9943], ["N", 0.2021, 0.4878, 0.524], ["O", 0.7904, 0.3819, 0.209], ["Mg", 0.9779, 0.1628, 0.9362], ["O", 0.2904, 0.9997, 0.5546], ["Mg", 0.0865, 0.2017, 0.1977], ["N", 0.9684, 0.5639, 0.1094], ["O", 0.9486, 0.2378, 0.7873], ["N", 0.3326, 0.2365, 0.4309], ["O", 0.4268, 0.0533, 0.7768], ["Mg", 0.061, 0.965, 0.2349], ["Mg", 0.9954, 0.1432, 0.4196], ["Mg", 0.321, 0.3967, 0.634], ["O", 0.0913, 0.6681, 0.7356], ["Ge", 0.0554, 0.6891, 0.0774], ["O", 0.1711, 0.3504, 0.2077], ["O", 0.2976, 0.4356, 0.0153], ["Mg", 0.985, 0.5325, 0.7695], ["Mg", 0.4615, 0.6449, 0.7896], ["Mg", 0.221, 0.1709, 0.5463], ["Mg", 0.6982, 0.5034, 0.8497], ["O", 0.8268, 0.7649, 0.5988], ["Mg", 0.7348, 0.8029, 0.1741], ["O", 0.0724, 0.8778, 0.5996], ["Mg", 0.8394, 0.2296, 0.1312], ["Mg", 0.7791, 0.6067, 0.6454], ["O", 0.0082, 0.002, 0.8906], ["Mg", 0.329, 0.1894, 0.8173], ["Mg", 0.2677, 0.4018, 0.3605], ["Mg", 0.8076, 0.0244, 0.8192], ["O", 0.5541, 0.1629, 0.5633], ["Mg", 0.3422, 0.7736, 0.0172], ["N", 0.6216, 0.8132, 0.3123], ["Mg", 0.2522, 0.7661, 0.2506], ["Mg", 0.1099, 0.2963, 0.7862], ["Ge", 0.3045, 0.028, 0.13], ["Mg", 0.5604, 0.6084, 0.0716], ["Ge", 0.6293, 0.9047, 0.4283], ["O", 0.5106, 0.6288, 0.4435], ["O", 0.2486, 0.2567, 0.6904], ["O", 0.8253, 0.6688, 0.2981], ["Mg", 0.6123, 0.8198, 0.9491], ["Mg", 0.8934, 0.5775, 0.4302], ["O", 0.1827, 0.1928, 0.909], ["O", 0.7059, 0.3998, 0.7113], ["O", 0.5443, 0.5382, 0.9127], ["N", 0.8217, 0.2398, 0.4934], ["Mg", 0.4522, 0.0375, 0.6139], ["Mg", 0.2321, 0.6049, 0.6686], ["Mg", 0.5319, 0.1905, 0.1831], ["Ge", 0.2994, 0.1262, 0.3238], ["O", 0.5975, 0.6578, 0.6738], ["O", 0.2445, 0.7946, 0.4205], ["Mg", 0.6909, 0.1687, 0.3878], ["Mg", 0.6103, 0.3122, 0.9817], ["O", 0.6226, 0.5649, 0.2246], ["Mg", 0.3689, 0.9166, 0.8477], ["O", 0.7338, 0.5364, 0.4915], ["Mg", 0.8311, 0.0158, 0.2902], ["N", 0.48, 0.3838, 0.5748], ["Mg", 0.1699, 0.0208, 0.9413], ["Mg", 0.4755, 0.7293, 0.5654], ["O", 0.3282, 0.5143, 0.7766], ["N", 0.1921, 0.6781, 0.9997], ["O", 0.4581, 0.7792, 0.889], ["O", 0.7075, 0.1207, 0.2088], ["Mg", 0.7995, 0.5571, 0.1737], ["Mg", 0.7918, 0.3922, 0.5671], ["Ge", 0.6911, 0.0471, 0.0694], ["Mg", 0.2916, 0.564, 0.139], ["O", 0.1998, 0.9074, 0.8014], ["O", 0.7107, 0.692, 0.0356], ["O", 0.1876, 0.5981, 0.2671], ["Mg", 0.8824, 0.9197, 0.5315], ["Mg", 0.4961, 0.8618, 0.1978], ["Mg", 0.2367, 0.8602, 0.6461], ["O", 0.7326, 0.8603, 0.8364], ["Ge", 0.4842, 0.2756, 0.4653], ["N", 0.1498, 0.0869, 0.3563], ["Mg", 0.9268, 0.9387, 0.0239], ["N", 0.4084, 0.7058, 0.1588], ["O", 0.0879, 0.7965, 0.1938], ["Mg", 0.9544, 0.777, 0.3088], ["Mg", 0.6698, 0.6519, 0.3684], ["O", 0.5259, 0.3497, 0.1091], ["O", 0.9924, 0.2749, 0.0615], ["N", 0.7395, 0.0081, 0.4435], ["O", 0.9746, 0.7796, 0.9723], ["Mg", 0.1704, 0.6398, 0.4236], ["N", 0.3535, 0.9636, 0.2699], ["Mg", 0.3704, 0.9056, 0.432], ["O", 0.3431, 0.7298, 0.6639], ["Mg", 0.3597, 0.3453, 0.1486], ["Mg", 0.7282, 0.1069, 0.5959], ["N", 0.5671, 0.2703, 0.3397], ["N", 0.8224, 0.0851, 0.9961], ["Mg", 0.6161, 0.4003, 0.2403], ["Mg", 0.418, 0.4292, 0.8978], ["Mg", 0.6867, 0.8122, 0.6829], ["N", 0.5255, 0.8933, 0.5425], ["O", 0.8814, 0.9011, 0.1811], ["O", 0.1337, 0.0515, 0.1136], ["O", 0.0665, 0.2625, 0.5375], ["O", 0.6871, 0.1543, 0.7651], ["O", 0.7649, 0.3767, 0.9467], ["O", 0.0149, 0.6912, 0.444], ["N", 0.3471, 0.1719, 0.178], ["Mg", 0.9978, 0.7258, 0.604], ["Mg", 0.8246, 0.7241, 0.9129], ["O", 0.9294, 0.1735, 0.2711], ["Mg", 0.152, 0.3335, 0.0132], ["Mg", 0.5732, 0.5217, 0.5507], ["Ge", 0.0557, 0.4233, 0.5254], ["N", 0.0707, 0.4339, 0.8814], ["Mg", 0.4639, 0.6035, 0.2902], ["O", 0.4836, 0.2825, 0.8459]]}, "run_times": ["r²SCAN and HSE06 on the channel's crystal in our DFT code (8 atoms): 8 s on 16 vCPUs (Intel Xeon).", "melt, quench and vibrations of the glass with PET-MAD, 6 runs (135 atoms): 2,316 to 2,453 s each on 4 vCPUs (AMD EPYC).", "r²SCAN relaxation of the glass in our DFT code, 6 runs (135 atoms): 157 to 928 s each on 16 vCPUs (Intel Xeon).", "levels of the glass in our DFT code, once with HSE06 and twice with dielectric-dependent PBE0, 6 runs (135 atoms): 361 to 932 s each on 16 vCPUs (AMD EPYC, Intel Xeon).", "melt and quench of the insulator on the channel with PET-MAD, 10 runs (306 atoms): 830 to 3,244 s each on 16 vCPUs (AMD EPYC, Intel Xeon).", "r²SCAN relaxation of the stack in our DFT code, 10 runs (402 atoms): 279 to 950 s each on 16 vCPUs (AMD EPYC, Intel Xeon)."]}